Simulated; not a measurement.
{"formula": "LaY2In", "space_group": "Imm2", "property": "optical response and colour of a metal", "method": {"name": "r²SCAN", "program": "dft", "known_error": "In our tests on 21 metals, its reflectance near 633 nm missed the measured one by 4 percentage points in the median, but by 19 to 28 in copper, TiN and AuAl₂, and in an earlier test by 38 in VN."}, "notes": ["The spectrum is that of independent particles, without local fields or spin–orbit coupling. The free electrons' damping isn't calculated, but taken as 0.1 eV. The transitions between bands are smeared by 0.1 eV, and their lifetimes, which would smooth peaks and dips, are left out.", "A reflectance is a flat surface's at normal incidence, and the colour is that of its mirror reflection in daylight. They and ε are means over polarisations. The film is free-standing and has that mean ε, and the sunlight is AM1.5G. The sphere is far smaller than the wavelength, and a value for a range is a mean over photon energy.", "r²SCAN misplaces the f levels of La, so the transitions from or to them are unreliable.", "The lowest plasmon is taken as the first energy at which ε₁ rises through zero with an ε₂ under 2, or under 5 if that zero is sharp. The strongest peak of energy loss can lie far higher. Over 8 eV ε₁ often grazes zero, so the plasmon can be many eV wide, and another zero could have counted. Its energy hasn't been tested against measurement."], "values": {"unscreened_plasma_energy_of_free_electrons_eV": 2.92, "least_unscreened_plasma_energy_over_polarisations_eV": 2.25, "polarisation_of_plasmon_and_onset": "along a", "lowest_plasmon_eV": 11.81, "interband_onset_eV": null, "reflectance_percent": {"450 nm": 53, "550 nm": 55, "633 nm": 58, "650 nm": 57}, "permittivity_at_633_nm": {"ε1": -2.2, "ε2": 22}, "interband_ε2": {"0.5 eV": 73, "0.75 eV": 52, "1 eV": 27, "1.25 eV": 24, "1.5 eV": 23, "2 eV": 22, "3 eV": 11, "5 eV": 5.5}, "plasmonic_quality_−ε1/ε2_at_633_nm": 0.1, "colour_CIELAB": {"L*": 80, "a*": 1, "b*": 3, "C*": 3}, "sunlight_absorbed_by_an_opaque_piece_percent": 41, "daylight_through_a_10_nm_film_percent": 25, "width_of_hyperbolic_range_eV": 0.0, "absorption_of_a_small_sphere_in_water_um2_per_um3": {"400 to 700 nm": 18, "700 to 1350 nm": 6.0}, "mean_interband_ε2_from_800_to_2500_nm": 36}, "structure": {"cell": {"a": 3.999, "b": 5.325, "c": 11.813}, "sites": [["La", "2a", 0, 0, 0], ["Y", "2a", 0, 0, 0.4385], ["Y", "2b", 0, 0.5, 0.2171], ["In", "2b", 0, 0.5, 0.7315]], "relaxed_in": "r²SCAN", "starting_structure": "a calculated one from the Alexandria database"}, "ground_state": {"method": "r²SCAN", "program": "dft", "energy_above_hull_meV_per_atom": 82, "magnetic_order": "none"}, "notes_on_the_results": {"notes": ["The free electrons' plasma energy is 2.92 eV (3.6 along a, 2.2 along b and 2.8 along c). The plasmon is given for light polarised along a, where the crystal conducts best. With the transitions between bands, the lowest plasmon lies at 11.81 eV, where that polarisation's ε₁ rises through zero and ε₂, with the free electrons' part, is 0.37.", "For light polarised along a, the ε₂ of the transitions between bands is already over 1 at 0.3 eV, the lowest energy that is looked at, so no onset is given. A clear window, in which it stays under 1 just above the plasmon, is looked for only where the plasmon lies under 5 eV.", "At 633 nm, by axis, ε is −3.4 + 22i along a, 1.3 + 28i along b and −4.6 + 16i along c. Depending on the polarisation, it reflects 58% along a, 59% along b and 56% along c, a contrast of 2 points by the unrounded values.", "The absorption of a small sphere of it in water has no strong, clear peak between 0.5 and 5 eV, but rises to 87 μm² per μm³ by 5 eV. The sphere's plasmon needs ε₁ near −3.5 and a small ε₂.", "From 1.07 eV to 1.98 eV, ε₁ is negative for one polarisation and positive for another, and that is the widest of several such stretches. But to count as hyperbolic it has to be larger in size than ε₂ in both, and no such range is 0.05 eV wide. Within that stretch it comes nearest at 1.78 eV, where ε is −0.95 + 21i along a, 4.8 + 25i along b and −3.5 + 18i along c."]}, "run_times": {"this_property": ["r²SCAN single point with independent-particle optics (4 atoms, 480 k-points, 240-point k-mesh for the optics, 81 bands, k·p interpolation between the k-points): 82 s on 4 vCPUs (Intel Xeon)."]}}